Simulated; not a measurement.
{"formula": "BaPr2CuO5", "space_group": "P4/mbm", "property": "band gap and magnetic moments under pressure", "method": {"name": "r²SCAN, from cells of slightly less and more volume with the shape and atoms relaxed, at 0 K", "program": "our DFT code", "known_error": "In our tests of r²SCAN on nine mostly stiff crystals without moments, the gap's dE/d ln V was on average 1.0 eV from the measured one and its dE/dP 7 meV per GPa, though a soft crystal's error per GPa can be many times that, and those tests say nothing of a magnet's slopes; none of those tests used our PAW files with 4f in the core."}, "notes": ["With 4f held in the core, the band edges are those of the other electrons, and the real crystal may have a 4f level between them.", "The remaining notes are on the crystal's structure and ground state.", "Pr is calculated as trivalent, with its 4f electrons held in the core, so their moment and levels are left out. Its PAW file is pslibrary's, regenerated with an added f projector that was set by agreement with VASP.", "Pr's filled 4f level can really lie above the anions' bands, and narrow the gap greatly.", "r²SCAN can choose the wrong magnetic order, or give one to a crystal that really has none."], "caution": "Some of these results are doubtful; see the notes after them.", "values": {"gap_slope_with_pressure_meV_per_GPa": 5.5, "gap_slope_with_log_volume_eV": -0.72, "least_direct_gap_slope_with_log_volume_eV": 1.22, "log_moment_slope_with_log_volume": 0.1, "hydrostatic_bulk_modulus_GPa": 131}, "structure": {"cell": {"a": 6.778, "c": 5.845}, "sites": [["Ba", "2a", 0, 0, 0], ["Pr", "4h", 0.1723, 0.6723, 0.5], ["Cu", "2d", 0, 0.5, 0], ["O", "2b", 0, 0, 0.5], ["O", "8k", 0.3616, 0.8616, 0.2396]], "relaxed_in": "r²SCAN", "starting_structure": "a calculated one from the Materials Project"}, "ground_state": {"method": "r²SCAN", "program": "our DFT code", "energy_above_hull_meV_per_atom": 0, "band_gap_eV": 1.55, "magnetic_order_without_4f_moments": "ferromagnetic", "kind_of_order_is_decided_in_this_method": false}, "notes_on_the_results": {"notes": ["With 2% less and more volume (steps of 0.02 in ln V), and the shape and atoms relaxed, in the same magnetic order, the pressure changes by +2.73 and −2.51 GPa, which is a bulk modulus of 131 GPa. Each 1% of volume changes a by 0.35% and c by 0.30%.", "The r²SCAN gap changes by +14 meV when squeezed and by −15 meV when stretched, so dE/d ln V is −0.72 eV and dE/dP is 5.5 meV per GPa.", "The least direct gap changes by −24 meV when squeezed and by +24 meV when stretched, so its dE/d ln V is 1.22 eV and its dE/dP is −9.3 meV per GPa.", "The integral of the spin density's size, which is 0.13 μB per atom, changes by −0.19% when squeezed and by +0.19% when stretched, so d ln m/d ln V is 0.10. The net moment doesn't change.", "A slope of under 1 eV in the volume is within the method's error, so even its sign is unsure.", "The remaining notes are on the crystal's structure and ground state.", "The magnetic order is undecided, since the lowest states are too close to rank with confidence.", "The gap depends on the order: in r²SCAN and on the same k-points, another state, with opposed spins and no net moment, has a gap that is 0.11 eV wider.", "Without a U, the gap in r²SCAN of a compound with moments on an open d shell can be several times too narrow."]}, "run_times": {"this_property": ["Our DFT code, r²SCAN relaxation in a fixed cell, 5 runs (18 atoms, 144 k-points, spin-polarised): from 20 s (1 step) to 32 s (4 steps) on 16 vCPUs (AMD EPYC), summing to 2.1 min.", "Our DFT code, r²SCAN single point with band energies, 3 runs (18 atoms, 144 k-points, bands at 33 k-points, spin-polarised): 19 to 20 s each on 16 vCPUs (AMD EPYC), summing to 58 s.", "Together these used 49 vCPU-minutes."]}}